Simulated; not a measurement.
{"formula": "CsTaN2", "space_group": "Fd-3m", "property": "refractive index and optical absorption", "method": {"name": "r²SCAN by independent particles, moved to HSE06's gap, without excitons, local fields, phonons or spin–orbit coupling", "program": "dft", "known_error": "In our tests on 54 crystals with direct gaps over 1.2 eV, it missed the refractive index measured below the gap by 3% on average, while Abbe numbers were about a quarter too high, and absorption near the edge was often only half the measured."}, "notes": ["The onsets share the error of HSE06's gap. In our tests on 150 semiconductors to which it gave 1 to 4 eV, HSE06 missed the measured gap by 0.3 eV on average, and was up to about 1 eV too narrow in ionic ones.", "The remaining notes are on the crystal's structure and ground state.", "The gap in r²SCAN is typically 20 to 30% too narrow, by our tests."], "caution": "Some of these results are doubtful; see the notes after them.", "structure": {"origin_choice": 2, "cell": {"a": 8.885}, "sites": [["Cs", "8a", 0.125, 0.125, 0.125], ["Ta", "8b", 0.375, 0.375, 0.375], ["N", "16d", 0.5, 0.5, 0.5]], "relaxed_in": "r²SCAN", "starting_structure": "a calculated one from the Open Quantum Materials Database"}, "values": {"refractive_index_at_long_wavelengths": 2.31, "electronic_permittivity": 5.34, "refractive_index_at_589_nm": 2.48, "abbe_number": 9.1, "onset_of_direct_absorption_at_1_per_μm_eV": 3.16, "onset_above_band_gap_eV": 0.02, "onset_of_direct_absorption_at_10_per_μm_eV": 3.38, "direct_absorption_at_589_nm_per_μm": 0, "efficiency_of_an_ideal_solar_cell_0.5_μm_thick_by_direct_absorption_percent": 3.0}, "ground_state": {"method": "r²SCAN", "program": "dft", "energy_above_hull_meV_per_atom": 0, "magnetic_order": "none"}, "notes_on_the_results": {"notes": ["Every transition is moved up by 0.61 eV, which makes the least direct gap 3.15 eV, as in HSE06. That is also its band gap, to within 0.02 eV.", "The transition across r²SCAN's least direct gap, at Γ, is allowed: its Kane energy 2|p|²/m is 4.46 eV, as a mean over polarisations. Several states lie at each end, and the Kane energy is summed over those at one end.", "Up to 10 eV, the mean ε₂, smoothed by 0.1 eV, has peaks of 7.6 at 4.6 eV and 5.7 at 8.5 eV.", "Sunlight (AM1.5G) offers 1.2 mA/cm² above the band gap of 3.14 eV, of which a film 500 nm thick on a mirror, with no reflection at its front, absorbs 1.2. With only the radiative loss of a perfect absorber with that gap, a film's efficiency would be 3.0%.", "Spin–orbit coupling, which is left out, narrows the least direct gap by 0.08 eV, and may move the onsets by as much."]}, "run_times": {"this_property": ["HSE06 single point (8 atoms, 4×4×4 k-mesh): 8 s on 16 vCPUs (Intel Xeon).", "r²SCAN single point with independent-particle optics (8 atoms, 5×5×5 k-mesh, 76 bands, k·p interpolation between the k-points): 49 s on 4 vCPUs (Intel Xeon).", "r²SCAN single point with independent-particle optics (8 atoms, 5×5×5 k-mesh, 1 k-point for the optics, 26 empty bands): 16 s on 4 vCPUs (Intel Xeon).", "Together these used 6.5 vCPU-minutes."]}}